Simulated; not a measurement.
{"fragment": "CH2OH", "formula": "CH3O", "face": "Rh(100)", "about": "Part of a network of reactions for the thermal atomic layer deposition of Rh on itself. The slab was cut from the crystal at rev-vdW-DF2's lattice (a = 3.811 Å), and is 7.6 Å thick, with its lowest 60% of atoms held. In rev-vdW-DF2 its surface energy is 14% above that of the lowest face that was tried, (111). In rev-vdW-DF2's tests of this slab with Cl, CO and an adatom, a finer k-mesh than the energies' moved an energy of adsorption by up to 0.01 eV (0.6%), a wider cell (where the site was the same) by 0.007 eV (0.4%), and more held layers by 0.02 eV (1.1%), where the percentages are of those energies' mean size.", "method": "Plane-wave PAW DFT. rev-vdW-DF2 made the structures and vibrations, from starts that learned potentials proposed, and r²SCAN+rVV10, optB88-vdW and RPBE are single points on those structures. optB88-vdW is close kin to rev-vdW-DF2, so their agreement shows little, and RPBE has no dispersion, so it binds large fragments too weakly. A star marks what is adsorbed. Each fragment is alone in its cell on a clean face, where a film that grows is crowded and rough. Energies are electronic, with no zero-point energy unless they say so. The slab is Rh80, with its lowest 48 atoms held, in a cell of 1.16 nm² by 22.5 Å, with a dipole correction. Its k-mesh is 2×2 shifted for structures and 3×3 for energies, which are extrapolated from a Gaussian smearing of 0.2 eV. Each energy had a search for lower electronic states. rev-vdW-DF2's also tested for a magnet, and the other methods have spin only where it found one. Free molecules and solids were relaxed in rev-vdW-DF2 too, in cells and meshes of their own, and each method has one cutoff for them and the slab. Atoms count as bonded within 1.22 times the sum of their covalent radii plus 0.1 Å, and hollows of different stacking aren't told apart. Wavenumbers are with the slab held still, so by the reduced mass the stretch of a bond to one of its atoms is too low, by up to about half where that atom is much the lighter.", "search": "The learned potential PET-MAD relaxed 40 starts, which were made by docking it at random sites. It then tried 16 changes to the lowest. Another learned potential relaxed 96 more starts. DFT relaxed 3 of the proposed structures.", "known_errors": ["Against 9 binding energies of H, O and small molecules on Ru, Rh and Ir, derived from measurements, the mean absolute error was 0.33 eV (29% of the mean size) in rev-vdW-DF2, 0.49 (43%) in r²SCAN+rVV10, 0.33 (29%) in optB88-vdW and 0.29 (25%) in RPBE. In rev-vdW-DF2, all of them were too strong. RPBE's error is mostly that of NH₃ and two alkanes, which it binds too weakly or not at all. In rev-vdW-DF2, 7 differences between them of over 0.2 eV (0.61 on average) were 25% off, and 100% had the right sign. So rev-vdW-DF2 missed our pass mark (0.2 eV and 25%, with differences under 50% off and 85% right in sign). Trends between faces are barely tested. No measured case had a halogen, a precursor or a large ligand, or was on Mo or a compound.", "A random 75 early fragments were searched again, about three times as hard and from another seed. In rev-vdW-DF2 that found a state over 0.1 eV lower (3% of a mean formation energy) in 6 of them, by at most 0.8 eV. The larger ones among them had had about 50 to 65 starts on PET-MAD, where later ones have 112."], "formation_energy_eV": {"reaction": "CH4(g) + H2O(g) → CH2OH* + 1.5 H2(g)", "rev-vdW-DF2": 0.79, "r²SCAN+rVV10": 0.76, "optB88-vdW": 0.76, "RPBE": 1.62, "range": "0.86 eV, 88% of their mean size (0.03 eV without RPBE)", "signs": "agree"}, "in_rev-vdW-DF2": {"bonded": "C to 1 Rh; O to 1 Rh", "bonds_to_the_slab_Å": {"C1–Rh(s)": [2.06], "O4–Rh(s)": [2.25]}, "own_bonds_Å": {"C1–H2": 1.1, "C1–H3": 1.1, "C1–O4": 1.45, "O4–H5": 0.98}, "bader_charge_e": -0.06, "bader_charges_e": {"C1": 0.3, "H2": 0.04, "H3": 0.05, "O4": -1.01, "H5": 0.56}, "work_function_eV": {"clean": 5.37, "with_it": 4.99}, "d_band_centre_of_the_bonded_atoms_when_clean_eV": -1.69, "largest_move_of_a_slab_atom_Å": 0.08, "wavenumbers_cm-1": "78 131 141 280 487 530 627 859 1055 1111 1286 1382 2944 3025 3458", "poses_and_their_eV_above_it_on_the_structures_mesh": [["C to 1 Rh; O to 1 Rh", 0.0], ["C to 2 Rh; H to 1 Rh", 0.19]], "structure_Å": "C1 0.00 0.00 2.05; H2 -0.79 -0.56 2.57; H3 1.00 -0.20 2.47; O4 -0.22 1.42 2.19; H5 -1.19 1.57 2.24; Rh(s) 0.03 -0.54 0.07; Rh(s) 0.04 2.17 0.08"}, "run_times": ["a search for a fragment's poses with the learned potential PET-MAD (85 atoms): 235 s on 16 vCPUs (AMD EPYC).", "relaxations with a learned potential, and not DFT (85 atoms): 33 s on one shared H100.", "rev-vdW-DF2 relaxation of a slab, 4 runs (80 to 85 atoms): 67 to 394 s each on 16 vCPUs (AMD EPYC, Intel Xeon).", "rev-vdW-DF2 single point on a slab, with a search for lower electronic states, 3 runs (80 to 85 atoms): 26 to 819 s each on 16 vCPUs (AMD EPYC, Intel Xeon).", "r²SCAN+rVV10 single point on a slab, with a search for lower electronic states, 2 runs (80 to 85 atoms): 309 to 440 s each on 16 vCPUs (Intel Xeon).", "optB88-vdW single point on a slab, with a search for lower electronic states, 2 runs (80 to 85 atoms): 98 to 214 s each on 16 vCPUs (Intel Xeon).", "RPBE single point on a slab, with a search for lower electronic states, 2 runs (80 to 85 atoms): 41 to 50 s each on 16 vCPUs (AMD EPYC, Intel Xeon).", "rev-vdW-DF2 force constants of an adsorbate by finite differences in the DFT code (85 atoms): 867 s on 16 vCPUs (Intel Xeon)."]}